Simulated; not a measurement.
{"formula": "Ca5P3", "space_group": "P6_3/mcm", "property": "Bader charges", "method": {"name": "r²SCAN, with Bader's analysis of the density", "program": "our DFT code", "known_error": "In our tests on over 100 crystals, our DFT code's and VASP's mean charges of an element differed by 0.01 e in the median, and by about 0.3 e at most, in perchlorates, where our DFT code's match a calculation with all the electrons."}, "notes": ["Sites are numbered by element in the order of the structure's list, and are given only where an element's atoms differ by 0.05 e or more.", "A Bader charge is not an oxidation state: in a salt it's usually smaller, and in an alloy it also counts how the atoms share the space.", "Our own script averages the atoms' charges, and gives any maximum of the density on a bond between two like atoms of a non-metal or metalloid to those atoms.", "Electrons between the atoms, as in an electride, count as an atom's unless the density has a maximum there.", "The remaining notes are on the crystal's structure and ground state.", "r²SCAN can give a metal moments that are too large, or that the real one lacks, and can choose the wrong order."], "caution": "The crystal's structure or ground state is in some doubt; see the notes after the results.", "values": {"mean_charges_e": {"Ca": 1.35, "P": -2.13}, "charges_of_unlike_sites_e": {"Ca1": 1.39, "Ca2": 1.33}, "mean_basin_volumes_Å3": {"Ca": 15.2, "P": 38.2}, "electrons_outside_the_atoms_per_formula_unit": 0.37}, "structure": {"cell": {"a": 8.275, "c": 6.672}, "sites": [["Ca", "4d", "1/3", "2/3", 0], ["Ca", "6g", 0.2552, 0, 0.25], ["P", "6g", 0.6105, 0, 0.25]], "relaxed_in": "r²SCAN", "starting_structure": "a calculated one, made by putting other elements into a structure from the Materials Project or the Crystallography Open Database and relaxing it with the learned potential PET-OMat"}, "ground_state": {"method": "r²SCAN", "program": "our DFT code", "energy_above_hull_meV_per_atom": 0, "magnetic_order": "ferromagnetic", "kind_of_order_is_decided_in_this_method": false}, "notes_on_the_results": {"notes": ["The density has maxima away from the nuclei, whose 0.37 electrons per formula unit belong to no atom.", "The basins leave out 4% of the cell, where the density is under 0.001 electrons per bohr³ or belongs to no atom.", "The remaining notes are on the crystal's structure and ground state.", "Learned potentials relaxed some other structures of this formula and put them higher, and DFT didn't calculate them, so one may still be lower.", "The magnetic order is undecided, since a rougher run with opposed spins, which are slight within the atomic spheres, ended near or below parallel spins and wasn't followed up.", "The ground state's bands, in r²SCAN, touch or overlap only slightly, and that functional can close a real gap."]}, "run_times": {"this_property": ["Our DFT code, r²SCAN single point with Bader charges (16 atoms, 288 k-points, spin-polarised): 34 s on 16 vCPUs (AMD EPYC)."]}}